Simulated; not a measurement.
{"formula": "LiSr3TaO6", "space_group": "R-3c", "property": "Bader charges", "method": {"name": "r²SCAN, with Bader's analysis of the density", "program": "our DFT code", "known_error": "In our tests on over 100 crystals, our DFT code's and VASP's mean charges of an element differed by 0.01 e in the median, and by about 0.3 e at most, in perchlorates, where our DFT code's match a calculation with all the electrons."}, "notes": ["A Bader charge is not an oxidation state: in a salt it's usually smaller, and in an alloy it also counts how the atoms share the space.", "Our own script averages the atoms' charges, and gives any maximum of the density on a bond between two like atoms of a non-metal or metalloid to those atoms.", "The values leave out spin–orbit coupling.", "The remaining notes are on the crystal's structure and ground state.", "In a wide-gap oxide of Ti, V, Nb, Ta, Mo or W, the gap in r²SCAN is typically 0 to 15% below the measured edge of absorption, by our tests."], "structure": {"cell": {"a": 9.81, "c": 11.176}, "sites": [["Li", "6a", 0, 0, 0.25], ["Sr", "18e", 0.3521, 0, 0.25], ["Ta", "6b", 0, 0, 0], ["O", "36f", 0.0246, 0.1761, 0.3957]], "relaxed_in": "r²SCAN", "starting_structure": "a calculated one from the Materials Project"}, "values": {"mean_charges_e": {"Li": 0.91, "Sr": 1.59, "Ta": 2.93, "O": -1.44}, "mean_basin_volumes_Å3": {"Li": 3.5, "Sr": 16.6, "Ta": 8.8, "O": 15.5}}, "ground_state": {"method": "r²SCAN", "program": "our DFT code", "energy_above_hull_meV_per_atom": 0, "magnetic_order": "none"}, "run_times": {"this_property": ["Our DFT code, r²SCAN single point with Bader charges (22 atoms, 128 k-points): 28 s on 4 vCPUs (AMD EPYC)."]}}